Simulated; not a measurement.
{"formula": "Sr4Ca4Mn7FeO24", "space_group": "Cm", "property": "band gap", "method": {"name": "HSE06, without phonons or spin–orbit coupling", "program": "dft", "known_error": "In our tests HSE06 and r²SCAN disagreed on which magnets are half-metals, as on Co₂MnSi and Co₂FeSi, and we have no test of one spin's gap against measurement."}, "notes": ["HSE06 exaggerates a metal's splitting of the spins, and can make a half-metal of one that really has no such gap, or no moments.", "The calculation keeps the crystal's symmetry, so it could miss a gap that needs orbitals or charges to order, or atoms to pair.", "The remaining notes are on the crystal's structure and ground state.", "r²SCAN+U can choose the wrong magnetic order, or give one to a crystal that really has none."], "caution": "The crystal's structure or ground state is in some doubt; see the notes after the results.", "structure": {"cell": {"a": 10.739, "b": 10.648, "c": 7.515, "beta": 90}, "sites": [["Sr", "2a", 0, 0, 0], ["Sr", "2a", 0.5008, 0, 0.4999], ["Sr", "4b", 0.2494, 0.2494, -0.0001], ["Ca", "2a", -0.0023, 0, 0.499], ["Ca", "2a", 0.5058, 0, 0.0001], ["Ca", "4b", 0.2519, 0.2488, 0.4995], ["Mn", "2a", 0.2501, 0, 0.2521], ["Mn", "2a", 0.25, 0, 0.7476], ["Mn", "2a", 0.7501, 0, 0.252], ["Mn", "4b", 0.0007, 0.25, 0.252], ["Mn", "4b", 0.0006, 0.2498, 0.7478], ["Fe", "2a", 0.75, 0, 0.7477], ["O", "2a", 0.2189, 0, 0.4998], ["O", "2a", 0.2821, 0, -0.0001], ["O", "2a", 0.7704, 0, 0.001], ["O", "2a", 0.729, 0, 0.4986], ["O", "4b", 0.0311, 0.2464, 0.4994], ["O", "4b", -0.0213, 0.2538, 0.0002], ["O", "4b", 0.1211, 0.3773, 0.7733], ["O", "4b", 0.1247, 0.1247, 0.2255], ["O", "4b", 0.1218, 0.3776, 0.2257], ["O", "4b", 0.1248, 0.1247, 0.7739], ["O", "4b", 0.3714, 0.1284, 0.2825], ["O", "4b", 0.3712, 0.1283, 0.7175], ["O", "4b", 0.375, 0.3749, 0.2812], ["O", "4b", 0.3754, 0.3742, 0.7188]], "relaxed_in": "r²SCAN+U (U = 1.7 eV on Mn and 2.5 eV on Fe)", "starting_structure": "a calculated one from the Materials Project"}, "values": {"band_gap_eV": 0.0, "gap_of_one_spin_eV": 2.17, "sizes_of_the_largest_moments_within_atomic_spheres_μB": {"Fe": 3.45, "Mn": 2.66}}, "ground_state": {"method": "r²SCAN+U", "program": "dft", "energy_above_hull_meV_per_atom": 43, "band_gap_eV": 0.0, "magnetic_order": "ferrimagnetic"}, "notes_on_the_results": {"notes": ["It is a half-metal in HSE06: the minority spin has a gap of 2.17 eV, with the Fermi level about 0.6 eV above the gap's lower edge.", "In r²SCAN+U it is a half-metal too.", "The remaining notes are on the crystal's structure and ground state.", "The crystal comes out as a metal with its U, which suits insulators: a U favours moments, and an order of charges or orbitals that would open a gap can be missed."]}, "run_times": {"this_property": ["HSE06 single point with band energies, 2 runs (40 atoms, 32 k-points, bands at 5 k-points, spin-polarised): 5.9 to 6.6 min each on 32 vCPUs (Intel Xeon).", "PBEsol+U single point, 6 runs (40 atoms, 8 k-points, spin-polarised): 24 to 60 s each on 4 vCPUs (Intel Xeon), summing to 3.8 min.", "PBEsol+U search for the lowest filling of the orbitals (40 atoms, 8 k-points, spin-polarised, light settings): 54 s on 4 vCPUs (Intel Xeon).", "Together these used 7.0 vCPU-hours."]}}